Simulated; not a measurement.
{"formula": "Pd2ZnIn", "space_group": "P4/mmm", "property": "orbital make-up of the electronic states", "method": {"name": "r²SCAN, with Löwdin's projections of the states", "program": "our DFT code", "known_error": "In our tests on 61 crystals, our DFT code and VASP agreed within 0.05 eV on a centre and 1 point on a share nine times in ten, but another choice of orbitals often changes a share by 10 to 60% of itself, and typically moves a centre by 0.1 eV, or by 0.3 for an early metal's d and 0.7 for a metal's p."}, "notes": ["Our DFT code projects the states on free atoms' orbitals, made orthogonal by Löwdin's method, and our own script averages over energy, so counts and shares are approximate.", "A shell's centre is the mean energy of the middle 80% of its filled states, over all its element's atoms, and its marks are the means around their 10% and 90% points. Its count includes its share of the bonds, so a formally empty shell has one too.", "In our tests against measurement (in arXiv:1505.05245 and arXiv:2007.11150), r²SCAN put the d states of Zn and Cd 1.6 to 3.2 eV too high.", "Energies are from the Fermi level, and states are counted down to −12 eV, or −17 for Zn 3d, In 5s and In 5p. A shell may have gaps between its marks, so its centre is a mean and needn't be a level. Weight in a distant band can pull a mark far out, and the centre too.", "Densities of states are of both spins, and are converged to about 5%, except beside narrow peaks and in dips. Those at the Fermi level are averaged over about 0.1 eV, so beside a steep edge they take in its tail.", "The rest of the states lies in shells that aren't named, such as most elements' outer s, or in no orbital, as between the atoms. Most metals' empty p shells aren't projected on, so their neighbours' counts and shares take in part of that weight.", "These states are calculated without spin–orbit coupling, which would split In 5p."], "caution": "The crystal's structure or ground state is in some doubt; see the notes after the results.", "structure": {"cell": {"a": 4.331, "c": 3.364}, "sites": [["Pd", "2e", 0, 0.5, 0.5], ["Zn", "1a", 0, 0, 0], ["In", "1c", 0.5, 0.5, 0]], "relaxed_in": "r²SCAN", "starting_structure": "a calculated one from the Open Quantum Materials Database"}, "values": {"filled_shells": {"Pd 4d": {"electrons_per_atom": 9.5, "centre_eV": -3.31, "lower_mark_eV": -5.1, "upper_mark_eV": -2.0}, "Zn 3d": {"electrons_per_atom": 10.0, "centre_eV": -7.52, "lower_mark_eV": -7.7, "upper_mark_eV": -7.0}, "In 5s": {"electrons_per_atom": 1.1, "centre_eV": -6.78, "lower_mark_eV": -8.9, "upper_mark_eV": -2.0}, "In 5p": {"electrons_per_atom": 2.4, "centre_eV": -3.87, "lower_mark_eV": -7.3, "upper_mark_eV": -0.5}}, "states_at_the_fermi_level_per_eV_per_atom": 0.36, "mean_states_per_eV_per_atom_in_ranges_from_the_fermi_level": {"−1.5 to 0 eV": 0.32, "−0.3 to 0 eV": 0.4, "0 to 0.3 eV": 0.34, "0 to 1.5 eV": 0.28}, "shares_at_the_fermi_level_percent": {"Pd 4d": 35, "In 5p": 32, "In 5s": 6, "the rest": 27}, "states_at_the_fermi_level_per_eV_per_atom_of_its_element": {"Pd 4d": 0.25, "Zn 3d": 0.007, "In 5s": 0.083, "In 5p": 0.46}}, "ground_state": {"method": "r²SCAN", "program": "our DFT code", "energy_above_hull_meV_per_atom": 42, "magnetic_order": "none"}, "notes_on_the_results": {"notes": ["Within 1.5 eV of the Fermi level the density of states, per eV and atom and averaged over about 0.1 eV, is highest (0.50) at −0.35 eV. It stays above half of that from −0.62 to +1.18 eV. Within 1.5 eV of the Fermi level it is lowest (0.22) at −0.80 eV.", "The remaining notes are on the crystal's structure and ground state.", "Another structure of this formula, one from the Materials Project in space group Fm-3m, lies 16 meV per atom below the crystal."]}, "run_times": {"this_property": ["Our DFT code, r²SCAN single point with density of states (4 atoms, 704 k-points, 4,500-point k-mesh for the density of states): 28 s on 4 vCPUs (Intel Xeon)."]}}